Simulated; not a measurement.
{"formula": "C2H7O8PSr", "space_group": "P2_1/c", "property": "spin–orbit splittings at the band edges", "method": {"name": "r²SCAN with spin–orbit coupling", "program": "dft", "known_error": "In our tests on 11 semiconductors with no atom heavier than tellurium, r²SCAN's split-off energies were typically 5% under the measured ones (in Carrier and Wei, arXiv:cond-mat/0403409), while its gaps are usually too narrow, and its spin splittings have had only one test against measurement (Sakano et al., arXiv:1205.3005)."}, "notes": ["The bands, and so the gap, were made self-consistent with spin–orbit coupling, with no atom moved.", "The crystal has an inversion, which with time reversal keeps every level twofold, so no band's spins are split.", "Coordinates of k are in the reciprocal axes of the conventional cell.", "The remaining notes are on the crystal's structure and ground state.", "The gap in r²SCAN+rVV10 is typically 20 to 30% too narrow, by our tests."], "structure": {"cell": {"a": 6.107, "b": 11.149, "c": 11.873, "beta": 118.81}, "sites": [["Sr", "4e", 0.1445, 0.0819, 0.1915], ["H", "4e", 0.0521, 0.6468, 0.7851], ["H", "4e", 0.2269, 0.5735, 0.1702], ["H", "4e", 0.2411, 0.1292, 0.5085], ["H", "4e", 0.3238, 0.6381, 0.2968], ["H", "4e", 0.3443, 0.6301, 0.5942], ["H", "4e", 0.4327, 0.0436, 0.812], ["H", "4e", 0.4831, 0.1888, 0.7176], ["C", "4e", 0.2013, 0.195, 0.9288], ["C", "4e", 0.3547, 0.211, 0.5295], ["P", "4e", 0.359, 0.6732, 0.98], ["O", "4e", 0.1484, 0.0981, 0.9629], ["O", "4e", 0.1395, 0.2235, 0.8138], ["O", "4e", 0.2113, 0.5721, 0.2486], ["O", "4e", 0.1946, 0.5959, 0.8559], ["O", "4e", 0.2224, 0.7093, 0.4652], ["O", "4e", 0.4205, 0.2435, 0.1532], ["O", "4e", 0.4189, 0.5869, 0.6782], ["O", "4e", 0.4284, 0.6003, 0.0988]], "relaxed_in": "r²SCAN+rVV10", "starting_structure": "a measured one from the Crystallography Open Database"}, "values": {"r²SCAN_gap_without_the_coupling_eV": 5.65, "r²SCAN_gap_with_the_coupling_eV": 5.65, "valence_top_at": "Γ", "conduction_bottom_at": "near k = (0.5, 0.33, 0)", "valence_spin_splitting_meV": 0, "valence_spin_splitting_coefficient_α_eV_Å": 0, "conduction_spin_splitting_meV": 0, "conduction_spin_splitting_coefficient_α_eV_Å": 0}, "ground_state": {"method": "r²SCAN+rVV10", "program": "dft", "energy_above_hull_meV_per_atom": 91, "magnetic_order": "none"}, "notes_on_the_results": {"notes": ["Without the coupling, neither edge is a threefold level that lies clear of the other bands, so no split-off energy is given."]}, "run_times": {"this_property": ["r²SCAN single point, 2 runs (76 atoms): 11 s (16 k-points) and 21 s (60 k-points) on 16 vCPUs (AMD EPYC).", "r²SCAN single point with band energies, 4 runs (76 atoms, 16 k-points): from 13 s (bands at 9 k-points) to 39 s (bands at 64 k-points) on 16 vCPUs (AMD EPYC), summing to 1.8 min.", "r²SCAN+SOC single point with band energies (76 atoms, 16 k-points, with a search for the band edges over many further k-points): 52 s on 16 vCPUs (AMD EPYC).", "Together these used 51 vCPU-minutes."]}}